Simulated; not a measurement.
{"formula": "Cr3CAs", "space_group": "Cmcm", "property": "Bader charges", "method": {"name": "r²SCAN, with Bader's analysis of the density", "program": "our DFT code", "known_error": "In our tests on over 100 crystals, our DFT code's and VASP's mean charges of an element differed by 0.01 e in the median, and by about 0.3 e at most, in perchlorates, where our DFT code's match a calculation with all the electrons."}, "notes": ["Sites are numbered by element in the order of the structure's list, and are given only where an element's atoms differ by 0.05 e or more.", "A range is over the atoms of one site, which the magnetic order or its distortion makes unlike.", "A Bader charge is not an oxidation state: in a salt it's usually smaller, and in an alloy it also counts how the atoms share the space.", "Our own script averages the atoms' charges, and gives any maximum of the density on a bond between two like atoms of a non-metal or metalloid to those atoms.", "Electrons between the atoms, as in an electride, count as an atom's unless the density has a maximum there.", "The remaining notes are on the crystal's structure and ground state.", "r²SCAN puts the magnetic metals Cr, Fe and Co too low in energy beside many of their compounds, so one that has been made can seem unstable, most of all where that element is among its competing phases.", "r²SCAN can give a metal moments that are too large, or that the real one lacks, and can choose the wrong order.", "r²SCAN's large moments on Cr made several metals' volumes over 5% too large in our tests."], "caution": "The crystal's structure or ground state is in some doubt; see the notes after the results.", "structure": {"cell": {"a": 3.228, "b": 10.407, "c": 7.49}, "sites": [["Cr", "4c", 0, 0.0579, 0.25], ["Cr", "8f", 0, 0.3804, 0.0621], ["C", "4a", 0, 0, 0], ["As", "4c", 0, 0.7413, 0.25]], "relaxed_in": "r²SCAN", "starting_structure": "a calculated one from the Materials Project"}, "values": {"mean_charges_e": {"Cr": 0.96, "C": -1.66, "As": -1.23}, "charges_of_unlike_sites_e": {"Cr1": 1.01, "Cr2": {"from": 0.9, "to": 0.97}}, "mean_basin_volumes_Å3": {"Cr": 10.5, "C": 11.1, "As": 20.4}}, "ground_state": {"method": "r²SCAN", "program": "our DFT code", "energy_above_hull_meV_per_atom": 57, "magnetic_order": "ferrimagnetic"}, "notes_on_the_results": {"notes": ["The remaining notes are on the crystal's structure and ground state.", "In its magnetic order, a distortion shifts atoms by up to 0.03 Å, which is averaged out in the structure that is given."]}, "run_times": {"this_property": ["Our DFT code, r²SCAN single point with Bader charges (10 atoms, 750 k-points, spin-polarised): 37 s on 16 vCPUs (AMD EPYC)."]}}